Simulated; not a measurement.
{"formula": "C30H39N3O7", "space_group": "P1", "property": "orbital make-up of the electronic states", "method": {"name": "r²SCAN+rVV10, with Löwdin's projections of the states", "program": "our DFT code", "known_error": "In our tests on 61 crystals, our DFT code and VASP agreed within 0.05 eV on a centre and 1 point on a share nine times in ten, but another choice of orbitals often changes a share by 10 to 60% of itself, and typically moves a centre by 0.1 eV, or by 0.3 for an early metal's d and 0.7 for a metal's p."}, "notes": ["Our DFT code projects the states on free atoms' orbitals, made orthogonal by Löwdin's method, and our own script averages over energy, so counts and shares are approximate.", "A shell's centre is the mean energy of the middle 80% of its filled states, over all its element's atoms, and its marks are the means around their 10% and 90% points. Its count includes its share of the bonds, so a formally empty shell has one too.", "What a shell has below the lowest energy that is counted, as in the 2s bands of N, O and F, is left out, so its count can be short.", "Energies are from the valence-band top, and states are counted down to −12 eV. A shell may have gaps between its marks, so its centre is a mean and needn't be a level. Weight in a distant band can pull a mark far out, and the centre too.", "The shares of the highest filled and the lowest empty state are means over any states that are degenerate with them. Those within 0.3 eV can differ, since a flatter band nearby can outweigh that state.", "The rest of the states lies in shells that aren't named, such as most elements' outer s, or in no orbital, as between the atoms.", "The remaining notes are on the crystal's structure and ground state.", "In a crystal of molecules, the gap in r²SCAN+rVV10 was typically 35 to 45% narrower than by G₀W₀ in our tests."], "structure": {"cell": {"a": 6.19, "b": 9.501, "c": 13.078, "alpha": 108.15, "beta": 93.72, "gamma": 105.88}, "sites": [["C", "1a", 0, 0, 0], ["C", "1a", -0.0022, 0.2101, 0.4821], ["C", "1a", 0.0116, 0.1353, 0.1051], ["C", "1a", 0.0273, 0.1759, 0.2974], ["C", "1a", 0.0619, 0.6381, 0.6927], ["C", "1a", 0.1133, 0.0618, 0.9157], ["C", "1a", 0.1123, 0.6107, 0.7886], ["C", "1a", 0.1392, 0.6395, 0.5063], ["C", "1a", 0.1967, 0.6154, 0.6116], ["C", "1a", 0.2974, 0.5596, 0.8048], ["C", "1a", 0.3548, 0.9486, 0.2828], ["C", "1a", 0.385, 0.5665, 0.6289], ["C", "1a", 0.4343, 0.5385, 0.7245], ["C", "1a", 0.5011, 0.59, 0.2624], ["C", "1a", 0.5065, 0.7394, 0.2411], ["C", "1a", 0.5122, 0.1394, 0.6403], ["C", "1a", 0.5418, 0.0187, 0.6727], ["C", "1a", 0.581, 0.6212, 0.3822], ["C", "1a", 0.6239, 0.4665, 0.096], ["C", "1a", 0.6599, 0.2004, 0.5781], ["C", "1a", 0.7264, 0.3597, 0.9113], ["C", "1a", 0.7206, 0.9603, 0.6437], ["C", "1a", 0.7594, 0.8902, 0.9506], ["C", "1a", 0.8211, 0.4454, 0.0324], ["C", "1a", 0.8336, 0.644, 0.3907], ["C", "1a", 0.8393, 0.1423, 0.5482], ["C", "1a", 0.8531, 0.2272, 0.0873], ["C", "1a", 0.8529, 0.5279, 0.2825], ["C", "1a", 0.869, 0.0223, 0.5821], ["C", "1a", 0.9781, 0.6103, 0.0518], ["H", "1a", 0.0155, 0.5645, 0.2564], ["H", "1a", 0.0164, 0.125, 0.8851], ["H", "1a", 0.0336, 0.6761, 0.1385], ["H", "1a", 0.0047, 0.6286, 0.8504], ["H", "1a", 0.123, 0.3886, 0.063], ["H", "1a", 0.1025, 0.9352, 0.0254], ["H", "1a", 0.1283, 0.6047, 1.0132], ["H", "1a", 0.121, 0.9644, 0.846], ["H", "1a", 0.1735, 0.2171, 0.5071], ["H", "1a", 0.1876, 0.2121, 0.1291], ["H", "1a", 0.1876, 0.5573, 0.4398], ["H", "1a", 0.2171, 0.9754, 0.3242], ["H", "1a", 0.2325, 0.7586, 0.5105], ["H", "1a", 0.2861, 0.1395, 0.9502], ["H", "1a", 0.3359, 0.5365, 0.8791], ["H", "1a", 0.3278, 0.5095, 0.2359], ["H", "1a", 0.3206, 0.9352, 0.1969], ["H", "1a", 0.3764, 0.1877, 0.6652], ["H", "1a", 0.4274, 0.9709, 0.7215], ["H", "1a", 0.4919, 0.5478, 0.5667], ["H", "1a", 0.5172, 0.038, 0.3211], ["H", "1a", 0.5017, 0.5163, 0.4005], ["H", "1a", 0.5798, 0.4989, 0.7358], ["H", "1a", 0.5419, 0.7199, 0.4371], ["H", "1a", 0.6174, 0.2421, 0.8984], ["H", "1a", 0.6258, 0.4197, 0.8802], ["H", "1a", 0.6387, 0.2955, 0.5532], ["H", "1a", 0.6544, 0.9489, 0.9202], ["H", "1a", 0.671, 0.8432, 0.008], ["H", "1a", 0.7445, 0.867, 0.6695], ["H", "1a", 0.7665, 0.7921, 0.8813], ["H", "1a", 0.8673, 0.3524, 0.8659], ["H", "1a", 0.829, 0.4136, 0.2906], ["H", "1a", 0.8171, 0.983, 0.1803], ["H", "1a", 0.8862, 0.6726, 0.0179], ["H", "1a", 0.9304, 0.7631, 0.3966], ["H", "1a", 0.9144, 0.6748, 0.6796], ["H", "1a", 1.0102, 0.978, 0.5608], ["H", "1a", 0.9932, 0.3265, 0.4894], ["O", "1a", 0.1694, 0.3048, 0.3266], ["O", "1a", 0.3607, 0.803, 0.2939], ["O", "1a", 0.4391, 0.4539, 0.0461], ["O", "1a", 0.648, 0.1823, 0.0901], ["O", "1a", 0.6277, 0.7947, 0.1855], ["O", "1a", 0.9016, 0.6149, 0.4851], ["O", "1a", 0.9265, 0.111, 0.3685], ["N", "1a", 0.6642, 0.5227, 0.2063], ["N", "1a", 0.9543, 0.3604, 0.0698], ["N", "1a", 0.9534, 0.0788, 0.1938]], "relaxed_in": "r²SCAN+rVV10", "starting_structure": "a measured one from the Crystallography Open Database"}, "values": {"filled_shells": {"C 2p": {"electrons_per_atom": 2.8, "centre_eV": -4.71, "lower_mark_eV": -8.9, "upper_mark_eV": -1.4}, "H 1s": {"electrons_per_atom": 0.7, "centre_eV": -5.16, "lower_mark_eV": -9.8, "upper_mark_eV": -2.3}, "O 2p": {"electrons_per_atom": 4.5, "centre_eV": -3.47, "lower_mark_eV": -7.5, "upper_mark_eV": -0.6}, "N 2p": {"electrons_per_atom": 3.6, "centre_eV": -4.83, "lower_mark_eV": -9.6, "upper_mark_eV": -0.3}}, "shares_within_0.3_eV_of_the_valence_band_top_percent": {"O 2p": 46, "N 2p": 26, "C 2p": 19, "H 1s": 5, "the rest": 4}, "shares_within_0.3_eV_of_the_conduction_band_bottom_percent": {"C 2p": 88, "H 1s": 3, "O 2p": 1, "the rest": 8}, "shares_of_the_highest_filled_state_percent": {"O 2p": 50, "N 2p": 24, "C 2p": 17, "H 1s": 5, "the rest": 4}, "shares_of_the_lowest_empty_state_percent": {"C 2p": 87, "H 1s": 3, "O 2p": 2, "the rest": 7}}, "ground_state": {"method": "r²SCAN+rVV10", "program": "our DFT code", "energy_above_hull_meV_per_atom": 157, "magnetic_order": "none"}, "notes_on_the_results": {"notes": ["The remaining notes are on the crystal's structure and ground state.", "Its volume ends 6% smaller than in the measured structure from which it began. The calculation leaves out thermal and zero-point expansion."]}, "run_times": {"this_property": ["Our DFT code, r²SCAN+rVV10 single point with density of states (79 atoms, 45 k-points, 350-point k-mesh for the density of states): 15 min on 16 vCPUs (Intel Xeon)."]}}